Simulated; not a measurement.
{"formula": "SrCaAg2Sb2", "space_group": "P-3m1", "property": "band gap", "method": {"name": "HSE06, without phonons or spin–orbit coupling, but for the values that name the coupling", "program": "dft", "known_error": "In our tests on 80 compounds of Cu or Ag, HSE06 missed the measured gap by 0.35 eV on average, and was usually too narrow."}, "notes": ["The change that spin–orbit coupling makes to the gap is from HSE06 made self-consistent with it."], "structure": {"cell": {"a": 4.729, "c": 8.226}, "sites": [["Sr", "1a", 0, 0, 0], ["Ca", "1b", 0, 0, 0.5], ["Ag", "2d", "1/3", "2/3", 0.2777], ["Sb", "2d", "1/3", "2/3", 0.7419]], "relaxed_in": "r²SCAN+rVV10", "starting_structure": "a calculated one from the Alexandria database"}, "values": {"band_gap_eV": 0.3, "gap_type": "indirect", "valence_top_at": "Γ", "conduction_bottom_at": "M", "least_direct_gap_eV": 0.94, "least_direct_gap_at": "Γ", "band_gap_with_spin_orbit_eV": 0.08, "least_direct_gap_with_spin_orbit_eV": 0.73}, "ground_state": {"method": "r²SCAN+rVV10", "program": "dft", "energy_above_hull_meV_per_atom": 10, "band_gap_eV": 0.05, "band_gap_with_spin_orbit_eV": 0.0, "magnetic_order": "none"}, "run_times": {"this_property": ["HSE06 single point, 2 runs (6 atoms): 8 s (36 k-points) and 19 s (144 k-points) on 16 vCPUs (AMD EPYC).", "HSE06 single point with band energies (6 atoms, 144 k-points, bands at 4 k-points): 26 s on 16 vCPUs (AMD EPYC).", "HSE06+SOC single point (6 atoms, 36 k-points): 48 s on 16 vCPUs (AMD EPYC).", "Together these used 27 vCPU-minutes."]}}